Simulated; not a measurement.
{"formula": "C12H22BN", "space_group": "P2_1", "property": "effective masses", "method": {"name": "r²SCAN+rVV10 without spin–orbit coupling or phonons, as the bare bands' conductivity masses, averaged over each edge's carriers at 300 K", "program": "The DFT code and BoltzTraP2 26.3.1"}, "notes": ["A carrier's mass is the harmonic mean over directions.", "The distance to the next band is the least at one k-point, among the states within 0.1 eV of the edge.", "Values are capped at 50 mₑ. A heavier mass is only rough, and the interpolation's noise can make it far too light.", "Coordinates of k are in the reciprocal axes of the conventional cell.", "The remaining notes are on the crystal's structure and ground state.", "In a crystal of molecules, the gap in r²SCAN+rVV10 was typically 35 to 45% narrower than by G₀W₀ in our tests."], "caution": "Some of these results are doubtful; see the notes after them.", "structure": {"cell": {"a": 6.156, "b": 12.481, "c": 7.324, "beta": 111.33}, "sites": [["C", "2a", 0.0009, 0, 0.2167], ["C", "2a", 0.05, 0.6055, 0.6954], ["C", "2a", 0.0818, 0.3958, 0.7142], ["C", "2a", 0.1401, 0.8407, 0.4226], ["C", "2a", 0.1809, 0.1672, 0.3676], ["C", "2a", 0.2177, 0.336, 0.9031], ["C", "2a", 0.2344, 0.6188, 0.0435], ["C", "2a", 0.2601, 0.6556, 0.8546], ["C", "2a", 0.2693, 0.9916, 0.2811], ["C", "2a", 0.33, 0.426, 0.044], ["C", "2a", 0.3309, 0.8757, 0.3471], ["C", "2a", 0.359, 0.0771, 0.4415], ["H", "2a", 0.0871, 0.5866, 0.5637], ["H", "2a", 0.1075, 0.6673, 0.0782], ["H", "2a", 0.0942, 0.8954, 0.8885], ["H", "2a", 0.0996, 0.2915, 0.9557], ["H", "2a", 0.121, 0.7536, 0.4237], ["H", "2a", 0.1437, 0.4849, 0.316], ["H", "2a", 0.1467, 0.0538, 0.8688], ["H", "2a", 0.1793, 0.8689, 0.5727], ["H", "2a", 0.1994, 0.4153, 0.6375], ["H", "2a", 0.1934, 0.2288, 0.4767], ["H", "2a", 0.2018, 0.207, 0.2415], ["H", "2a", 0.2607, 0.7429, 0.845], ["H", "2a", 0.3229, 0.0127, 0.1594], ["H", "2a", 0.3242, 0.8267, 0.2212], ["H", "2a", 0.3449, 0.2799, 0.8858], ["H", "2a", 0.3959, 0.6182, 0.1711], ["H", "2a", 0.3523, 0.0458, 0.5793], ["H", "2a", 0.3934, 0.4039, 0.1984], ["H", "2a", 0.4234, 0.6263, 0.8459], ["H", "2a", 0.473, 0.4619, 0.0104], ["H", "2a", 0.506, 0.8679, 0.4581], ["H", "2a", 0.4611, 0.6008, 0.5313], ["B", "2a", 0.0033, 0.983, 0.8485], ["N", "2a", 0.1375, 0.5073, 1.007]], "relaxed_in": "r²SCAN+rVV10", "starting_structure": "a measured one from the Crystallography Open Database"}, "values": {"electron_mass_mₑ": 2.6, "electron_masses_by_direction_mₑ": {"at 3° from [101]": 1.6, "along b": 2.6, "at 8° from [10−1]": 7.1}, "electron_density_of_states_mass_mₑ": 4.0, "effective_density_of_conduction_states_at_300_K_per_cm3": 2e+20, "conduction_bottom_at": "near k = (0.26, 0, −0.33)", "distance_to_the_next_conduction_band_eV": 0.02, "hole_mass_mₑ": 4.7, "hole_masses_by_direction_mₑ": {"at 12° from c": 2.0, "at 12° from the normal to the bc plane": 8.3, "along b": "over 50"}, "hole_density_of_states_mass_mₑ": 8.2, "effective_density_of_valence_states_at_300_K_per_cm3": 5.9e+20, "valence_top_at": "zone-boundary point k = (0, 0, 0.5)", "distance_to_the_next_valence_band_eV": 0.0}, "ground_state": {"method": "r²SCAN+rVV10", "program": "dft", "energy_above_hull_meV_per_atom": 146, "magnetic_order": "none"}, "notes_on_the_results": {"notes": ["Holes, whose edge lies at the zone-boundary point k = (0, 0, 0.5): 1.97 mₑ at 12° from c, 8.34 at 12° from the normal to the bc plane and 110 along b, with a harmonic mean of 4.72. Their density-of-states mass, with all bands and valleys, is 8.20 mₑ. At the edge's own wavevector, the next band lies 0.01 eV lower. Among the states within 0.1 eV of the edge, that vertical distance falls to zero.", "The remaining notes are on the crystal's structure and ground state.", "Its volume ends 6% smaller than in the measured structure from which it began. The calculation leaves out thermal and zero-point expansion."], "on_the_method": {"known_error": "We have no test on crystals of molecules or on bands as narrow as its holes', whose masses depend strongly on the functional, and whose real carriers often hop as small polarons."}}, "run_times": {"this_property": ["r²SCAN+rVV10 single point with band energies, 6 runs (72 atoms, 18 k-points): from 15 s (bands at 42 k-points) to 1.9 min (bands at 320 k-points) on 16 vCPUs, summing to 5.5 min.", "BoltzTraP2, band interpolation and Boltzmann transport (72 atoms, 8 bands, 525 irreducible k-points): 4 s on 4 vCPUs (AMD EPYC).", "Together these used 89 vCPU-minutes."]}}